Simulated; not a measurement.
{"formula": "As2Te3", "space_group": "R-3m", "property": "orbital make-up of the electronic states", "method": {"name": "r²SCAN+rVV10, with Löwdin's projections of the states", "program": "our DFT code", "known_error": "In our tests on 61 crystals, our DFT code and VASP agreed within 0.05 eV on a centre and 1 point on a share nine times in ten, but another choice of orbitals often changes a share by 10 to 60% of itself, and typically moves a centre by 0.1 eV, or by 0.3 for an early metal's d and 0.7 for a metal's p."}, "notes": ["Our DFT code projects the states on free atoms' orbitals, made orthogonal by Löwdin's method, and our own script averages over energy, so counts and shares are approximate.", "A shell's centre is the mean energy of the middle 80% of its filled states, over all its element's atoms, and its marks are the means around their 10% and 90% points. Its count includes its share of the bonds, so a formally empty shell has one too.", "Energies are from the valence-band top, and states are counted down to −17 eV. A shell may have gaps between its marks, so its centre is a mean and needn't be a level. Weight in a distant band can pull a mark far out, and the centre too.", "The shares of the highest filled and the lowest empty state are means over any states that are degenerate with them. Those within 0.3 eV can differ, since a flatter band nearby can outweigh that state.", "The rest of the states lies in shells that aren't named, such as most elements' outer s, or in no orbital, as between the atoms.", "These states are calculated without spin–orbit coupling, which would split Te 5p, and could mix or swap the make-up of the band edges.", "The remaining notes are on the crystal's structure and ground state.", "A real form can lie above another if it is made at high pressure or temperature. DFT can also misrank two forms, as r²SCAN puts rutile above anatase, and hcp Co above bcc.", "The ground state's two gaps alone don't show whether spin–orbit coupling has inverted the bands."], "caution": "The crystal's structure or ground state is in some doubt; see the notes after the results.", "values": {"filled_shells": {"As 4s": {"electrons_per_atom": 1.9, "centre_eV": -10.8, "lower_mark_eV": -13.7, "upper_mark_eV": -3.1}, "As 4p": {"electrons_per_atom": 3.0, "centre_eV": -4.24, "lower_mark_eV": -9.5, "upper_mark_eV": -2.2}, "Te 5s": {"electrons_per_atom": 1.9, "centre_eV": -11.18, "lower_mark_eV": -13.4, "upper_mark_eV": -6.9}, "Te 5p": {"electrons_per_atom": 4.1, "centre_eV": -2.79, "lower_mark_eV": -6.6, "upper_mark_eV": -0.7}}, "shares_within_0.3_eV_of_the_valence_band_top_percent": {"Te 5p": 79, "As 4s": 12, "As 4p": 6, "Te 5s": 1, "the rest": 2}, "shares_within_0.3_eV_of_the_conduction_band_bottom_percent": {"As 4p": 52, "Te 5p": 37, "Te 5s": 6, "As 4s": 2, "the rest": 3}, "shares_of_the_highest_filled_state_percent": {"Te 5p": 82, "As 4s": 13, "As 4p": 2, "Te 5s": 1, "the rest": 2}, "shares_of_the_lowest_empty_state_percent": {"As 4p": 65, "Te 5p": 20, "Te 5s": 11, "As 4s": 1, "the rest": 3}}, "structure": {"cell": {"a": 4.048, "c": 29.963}, "sites": [["As", "6c", 0, 0, 0.3949], ["Te", "3a", 0, 0, 0], ["Te", "6c", 0, 0, 0.2188]], "relaxed_in": "r²SCAN+rVV10", "starting_structure": "a calculated one from the Materials Project"}, "ground_state": {"method": "r²SCAN+rVV10", "program": "our DFT code", "energy_above_hull_meV_per_atom": 17, "magnetic_order": "none"}, "notes_on_the_results": {"notes": ["The remaining notes are on the crystal's structure and ground state.", "The crystal lies 17 meV per atom above another structure of this formula, a measured one (COD 9017478) in space group C2/m, whose strongest bonds, judged by their lengths, form chains.", "In r²SCAN+rVV10, a gap as narrow as this crystal's is often half the real one, or less."]}, "run_times": {"this_property": ["Our DFT code, r²SCAN+rVV10 single point with density of states (5 atoms, 9×9×9 k-mesh, 16×16×16 k-mesh for the density of states): 15 s on 16 vCPUs (AMD EPYC)."]}}